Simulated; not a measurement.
{"formula": "Y12Ni6Sn", "space_group": "Im-3", "property": "surface energy and work function", "of": {"face": "(1 0 0)", "termination": "4 Y, with Ni at 0.70 Å beneath it as cut"}, "method": {"name": "r²SCAN on a slab", "program": "dft", "known_error": "In our r²SCAN tests on four faces of Fe and Ni, work functions were 0.25 to 1.0 eV too low, and Fe's mean surface energy matched measurement; other magnets' are untested."}, "notes": ["The slab was started in the crystal's magnetic order, and no other was tried at the face.", "The surface stress is rough: in our test on one face of a metal, it went from 0.8 to 1.9 N/m with the mesh and the thickness.", "The cut breaks 25.3 Y–Y (3.58 to 3.67 Å), 4.2 Y–Ni (2.66 Å) and 4.2 Y–Sn (3.49 Å) bonds per nm², for the two new faces together.", "The slab is bare and stoichiometric. A learned potential (PET-OMat) chose its cut and starting positions, from which r²SCAN relaxed it. A reconstruction may have been missed, and no other thickness was tried.", "The values leave out spin–orbit coupling."], "caution": "The crystal's structure or ground state is in some doubt; see the notes after the results.", "structure": {"cell": {"a": 9.735}, "sites": [["Y", "24g", 0, 0.189, 0.3045], ["Ni", "12e", 0.1203, 0, 0.5], ["Sn", "2a", 0, 0, 0]], "relaxed_in": "r²SCAN", "starting_structure": "a calculated one from the Materials Cloud three-dimensional crystals database, as copied in the data set Massive Atomic Diversity", "slab": {"atoms": 57, "thickness_A": 14.6, "surface_cell": {"a": 9.74, "b": 9.74, "gamma": 90.0}}}, "values": {"surface_energy_J_per_m2": 1.23, "work_function_eV": 3.11, "tensile_surface_stress_averaged_over_directions_N_per_m": 0.4, "outer_atoms_move_out_from_slab_middle_A": {"Y": -0.17}}, "ground_state": {"method": "r²SCAN", "program": "dft", "energy_above_hull_meV_per_atom": 0, "magnetic_order": "ferromagnetic", "kind_of_order_is_decided_in_this_method": false}, "notes_on_the_results": {"notes": ["Another cut of this face gives 1.24 J/m².", "The remaining notes are on the crystal's structure and ground state.", "The magnetic order is undecided, since a rougher run with opposed spins, which are slight within the atomic spheres, ended near or below parallel spins and wasn't followed up. DFT often gives a metal weak moments that the real one lacks, so this one's may not be real."]}, "run_times": {"this_property": ["The learned potential PET-OMat, first guess at the structure, which DFT may not use (19 atoms): 11 s on 4 vCPUs (Intel Xeon).", "The learned potential PET-OMat, screening and relaxations of candidate slabs, 4 runs (at most 96 atoms): from 45 s (1 face) to 2.9 min (8 faces) on 16 vCPUs, summing to 5.6 min.", "r²SCAN relaxation in a fixed cell, 5 runs (spin-polarised, cell with vacuum): from 4.2 min (57 atoms, 16 k-points, 5 steps) to 38 min (76 atoms, 15 k-points, 11 steps) on 16 vCPUs (AMD EPYC), summing to 65 min.", "r²SCAN single point, 9 runs (spin-polarised): from 3.6 min (19 atoms, 504 k-points) to 15 min (76 atoms, 28 k-points, cell with vacuum) on 16 vCPUs (AMD EPYC), summing to 77 min.", "Together these used 39 vCPU-hours.", "These runs were for 5 cuts of its faces together."]}}